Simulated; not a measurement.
{"formula": "Pd7AuGe2", "space_group": "I4/mmm", "property": "orbital make-up of the electronic states", "method": {"name": "r²SCAN, with Löwdin's projections of the states", "program": "our DFT code", "known_error": "In our tests on 61 crystals, our DFT code and VASP agreed within 0.05 eV on a centre and 1 point on a share nine times in ten, but another choice of orbitals often changes a share by 10 to 60% of itself, and typically moves a centre by 0.1 eV, or by 0.3 for an early metal's d and 0.7 for a metal's p."}, "notes": ["Our DFT code projects the states on free atoms' orbitals, made orthogonal by Löwdin's method, and our own script averages over energy, so counts and shares are approximate.", "A shell's centre is the mean energy of the middle 80% of its filled states, over all its element's atoms, and its marks are the means around their 10% and 90% points. Its count includes its share of the bonds, so a formally empty shell has one too.", "Energies are from the Fermi level, and states are counted down to −12 eV, or −17 for Ge 4s and Ge 4p. A shell may have gaps between its marks, so its centre is a mean and needn't be a level. Weight in a distant band can pull a mark far out, and the centre too.", "Densities of states are of both spins, and are converged to about 5%, except beside narrow peaks and in dips. Those at the Fermi level are averaged over about 0.1 eV, so beside a steep edge they take in its tail.", "The rest of the states lies in shells that aren't named, such as most elements' outer s, or in no orbital, as between the atoms. Most metals' empty p shells aren't projected on, so their neighbours' counts and shares take in part of that weight.", "These states are calculated without spin–orbit coupling, which would split Au 5d."], "values": {"filled_shells": {"Pd 4d": {"electrons_per_atom": 9.3, "centre_eV": -2.95, "lower_mark_eV": -5.1, "upper_mark_eV": -1.1}, "Au 5d": {"electrons_per_atom": 9.7, "centre_eV": -3.98, "lower_mark_eV": -5.2, "upper_mark_eV": -1.3}, "Ge 4s": {"electrons_per_atom": 1.4, "centre_eV": -9.58, "lower_mark_eV": -10.7, "upper_mark_eV": -2.6}, "Ge 4p": {"electrons_per_atom": 2.6, "centre_eV": -4.45, "lower_mark_eV": -6.0, "upper_mark_eV": -1.2}}, "states_at_the_fermi_level_per_eV_per_atom": 0.35, "mean_states_per_eV_per_atom_in_ranges_from_the_fermi_level": {"−1.5 to 0 eV": 0.96, "−0.3 to 0 eV": 0.33, "0 to 0.3 eV": 0.33, "0 to 1.5 eV": 0.36}, "shares_at_the_fermi_level_percent": {"Pd 4d": 49, "Ge 4p": 20, "Au 5d": 6, "Ge 4s": 4, "the rest": 20}, "states_at_the_fermi_level_per_eV_per_atom_of_its_element": {"Pd 4d": 0.24, "Au 5d": 0.21, "Ge 4s": 0.073, "Ge 4p": 0.36}}, "structure": {"cell": {"a": 4.024, "c": 19.797}, "sites": [["Pd", "2a", 0, 0, 0], ["Pd", "4d", 0, 0.5, 0.25], ["Pd", "8g", 0, 0.5, 0.1015], ["Au", "2b", 0, 0, 0.5], ["Ge", "4e", 0, 0, 0.1732]], "relaxed_in": "r²SCAN", "starting_structure": "a calculated one from the Alexandria database"}, "ground_state": {"method": "r²SCAN", "program": "our DFT code", "energy_above_hull_meV_per_atom": 26, "magnetic_order": "none"}, "notes_on_the_results": {"notes": ["Within 1.5 eV of the Fermi level the density of states, per eV and atom and averaged over about 0.1 eV, is highest (1.56) at −1.10 eV. Within 1.5 eV of the Fermi level it is lowest (0.27) at +0.35 eV."]}, "run_times": {"this_property": ["Our DFT code, r²SCAN single point with density of states (10 atoms, 9×9×9 k-mesh, 17×17×17 k-mesh for the density of states): 33 s on 16 vCPUs (AMD EPYC)."]}}